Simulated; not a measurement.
{"formula": "Ba2BiRuO6", "space_group": "Fm-3m", "property": "refractive index and optical absorption", "method": {"name": "r²SCAN by independent particles, moved to HSE06's gap, without excitons, local fields, phonons or spin–orbit coupling", "program": "dft", "known_error": "We have no test on magnets, and in our tests on 54 other crystals with direct gaps over 1.2 eV, it missed the refractive index measured below the gap by 3% on average."}, "notes": ["Spin–orbit coupling, which is left out, may change the gap and this spectrum.", "The onsets share the error of HSE06's gap. In our one test on a magnet of a 4d or 5d metal HSE06's gap was about 2 eV wider than the measured one, and in 44 magnetic insulators of 3d metals it missed by 0.7 eV on average.", "The remaining notes are on the crystal's structure and ground state.", "With spin–orbit coupling a gap in r²SCAN is usually too narrow, so it needn't be nearer the real one than the gap without.", "The magnetic orders were compared without spin–orbit coupling, which is strong on Ru, and can change which is lowest.", "r²SCAN can choose the wrong magnetic order, or give one to a crystal that really has none."], "caution": "Some of these results are doubtful; see the notes after them.", "structure": {"cell": {"a": 8.487}, "sites": [["Ba", "8c", 0.25, 0.25, 0.25], ["Bi", "4a", 0, 0, 0], ["Ru", "4b", 0.5, 0.5, 0.5], ["O", "24e", 0.2691, 0, 0]], "relaxed_in": "r²SCAN", "starting_structure": "a calculated one from the Alexandria database"}, "values": {"refractive_index_at_long_wavelengths": 2.65, "electronic_permittivity": 7.03, "refractive_index_at_589_nm": 2.96, "abbe_number": null, "onset_of_direct_absorption_at_1_per_μm_eV": 1.66, "onset_above_band_gap_eV": 0.16, "onset_of_direct_absorption_at_10_per_μm_eV": 2.58, "direct_absorption_at_589_nm_per_μm": 2.5, "efficiency_of_an_ideal_solar_cell_0.5_μm_thick_by_direct_absorption_percent": 25.6}, "ground_state": {"method": "r²SCAN", "program": "dft", "energy_above_hull_meV_per_atom": 0, "magnetic_order": "antiferromagnetic"}, "notes_on_the_results": {"notes": ["Every transition is moved up by 0.66 eV, which makes the least direct gap 1.52 eV, as in HSE06. The band gap in HSE06 is 1.49 eV, and without phonons nothing is absorbed between the two.", "The transition across r²SCAN's least direct gap is weak: its Kane energy 2|p|²/m is 0.21 eV, as a mean over polarisations. That is summed over the 2 transitions within about 0.03 eV of the lowest. The first transition at that point whose mean Kane energy is 1 eV or more lies 1.20 eV higher.", "Some polarisation reaches 1 per μm at 1.57 eV, and at 1.67 eV all of them do, a spread of 0.10 eV.", "Up to 9 eV, the mean ε₂, smoothed, has peaks of 3.1 at 2.7 eV, 12 at 3.9 eV and 4.2 at 7.6 eV.", "Light of 589 nm lies above the direct gap, so the index there is the real part of a complex one, which we haven't tested and which can change fast with the wavelength. The mean index rises by 0.4636 from 656 to 486 nm, for an Abbe number of 4.2, which doesn't count, since the crystal absorbs at or near those wavelengths.", "Sunlight (AM1.5G) offers 29.3 mA/cm² above the band gap of 1.49 eV, of which a film 500 nm thick on a mirror, with no reflection at its front, absorbs 23.4. With only the radiative loss of a perfect absorber with that gap, a film's efficiency would be 25.6%.", "In a magnet one shift for all transitions is crude, and those within an ion's own shell, which colour many such crystals, are missing. Its magnetic order, with its orbitals, has less symmetry than the given structure, and so adds to any difference between polarisations. Domains, or warmth, would average that part out. With Bi, spin–orbit coupling could lower the edge by anything from almost nothing to about 1.2 eV, depending on which states form it. If p, d or f levels of Bi form a band edge, spin–orbit coupling mixes them, which can brighten a weak or forbidden transition, though not one that parity forbids, and can shrink the spread between polarisations.", "The order of its spins splits polarisations that the given structure makes alike, so the spread of the onsets is unsure, and the birefringence may owe something to that order.", "The remaining notes are on the crystal's structure and ground state.", "Without a U, the gap in r²SCAN of a compound with moments on an open d shell can be several times too narrow."]}, "run_times": {"this_property": ["HSE06 single point with band energies (20 atoms, 32 k-points, bands at 1 k-point, spin-polarised): 65 s on 16 vCPUs (Intel Xeon).", "r²SCAN single point with independent-particle optics (20 atoms, 108 k-points, 94 empty bands, spin-polarised): 20 min on 4 vCPUs (AMD EPYC).", "r²SCAN single point with independent-particle optics (20 atoms, 108 k-points, 1 k-point for the optics, 57 empty bands, spin-polarised): 22 s on 16 vCPUs (AMD EPYC).", "Together these used 1.7 vCPU-hours."]}}